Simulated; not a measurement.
{"reaction": "GeMe3(SiMe3) → GeMe3 + SiMe3", "what": "Loss of SiMe3 from trimethyl(trimethylsilyl)germane as a radical, in the gas", "ligands": {"Me": "methyl", "SiMe3": "trimethylsilyl"}, "about": "Each species is calculated as one uncharged molecule in vacuum, in its lowest form found, whatever its form in a real solid, liquid or vapour. Molecules are chosen to fill series, and some have never been made.", "series": ["Loss of SiMe3 from MMe3(SiMe3) as a radical, in the gas", "Loss of X from GeMe3X as a radical, in the gas", "Loss of SiMe3 from Ge(SiMe3)Z3 as a radical, in the gas"], "method": {"program": "The DFT code, in Gaussian basis sets, with all electrons and scalar relativity (X2C).", "structures": "Shapes, conformers and spins were searched with the learned potential OrbMol-v2. The lowest few of each spin were then relaxed in PBE0-D3(BJ), which also gave the harmonic vibrations. That used x2c-TZVPPall on C and H, and the energies' basis on other atoms.", "energies": "Single points on those structures, each with a search for lower electronic states, in x2c-TZVPPall (quadruple zeta from K on) with added diffuse functions, and with no counterpoise correction. Open shells are unrestricted, and so is a singlet where that lowers it. Each species has the spin that is lowest in ωB97M-V, which is the main method. ωB97M(2) is a double hybrid.", "CCSD(T)": "On restricted Hartree–Fock orbitals, in x2c-TZVPPall, plus MP2's change on going to x2c-QZVPPall with added diffuse functions. Hf to Hg instead have cc-pwCVTZ-PP and cc-pwCVQZ-PP, with core potentials. The valence is correlated, with any shells just under it, and the rest is frozen. It isn't extrapolated to a complete basis.", "thermal_terms": "An ideal gas at 1 bar, of rigid rotors with PBE0-D3(BJ)'s unscaled harmonic vibrations. The entropy of modes under about 100 cm⁻¹ is damped by Grimme's formula. Only one conformer counts, so entropies and free energies of floppy molecules are rough. All the methods share these terms, and the spin–orbit shift.", "charges_and_bond_orders": "Intrinsic charges and spin populations come from the DFT code's own form of intrinsic atomic orbitals, and bond orders are Wiberg–Mayer indices in similar orbitals.", "spin_orbit_coupling": "Only degenerate radicals' first-order lowering is counted, from their PBE0 orbitals, or for a free atom from the DFT code's built-in PBE atom."}, "check_against_measurements": "On 36 measured main-group bond enthalpies (nearly all to H, halogens or alkyls, and none of them to Ga or In), ωB97M-V is off by a mean of 10 kJ/mol (3.1%), and passes the marks that were set beforehand. Its changes between like molecules are 18% off, and 40 of the 40 clear ones have the right sign. The other methods' mean errors are PBE0-D3(BJ) 4.7% on 39, r²SCAN-D4 5.4% on 39, ωB97M(2) 3.3%, CCSD(T) 3.3% on 38. Cases that the two ωB97M functionals were probably fitted to don't count for those.", "check_of_the_search": "Of 139 random reactions that were searched again, with 2.5 times the effort and other random starts, 0 of 263 species and 2 of 32 saddles came out over 4 kJ/mol lower. The largest fall in a barrier was 41 kJ/mol (13%). The reaction enthalpies moved by a mean of 0.1 kJ/mol (0.04%). That leaves out 1 whose repeat hadn't ended.", "products_less_reactants": {"enthalpy_at_298_K_kJ_per_mol": {"ωB97M-V": 315.8, "PBE0-D3(BJ)": 304.3, "r²SCAN-D4": 291.6, "ωB97M(2)": 319.0, "CCSD(T)": 318.9}, "agreement": "The 5 values agree on its sign. They span 27 kJ/mol, or 9% of ωB97M-V's.", "its_parts_kJ_per_mol": {"ωB97M-V electronic energy": 323.7, "spin–orbit shift": 0.0, "PBE0-D3(BJ) zero-point energy": -7.8, "heating to 298 K": -0.1}, "PBE0-D3(BJ)_entropy_at_298_K_J_per_mol_K": 181, "ωB97M-V_Gibbs_energy_at_1_bar_kJ_per_mol": {"298 K": 262, "500 K": 223, "700 K": 186}, "D3(BJ)_dispersion's_part_of_PBE0's_value_kJ_per_mol": 17.8}, "the_broken_bond_in_PBE0-D3(BJ)": {"ligand": "SiMe3", "distances_Å": {"Ge–Si": 2.382}, "bond_order": 0.9, "relaxed_force_constant_N_per_m": 157, "ligand's_intrinsic_charge_e": 0.04, "ligand's_Bader_charge_e": 0.18, "electronic_energy_to_part_the_unrelaxed_fragments_kJ_per_mol": 313, "their_relaxation_afterwards_kJ_per_mol": {"the rest": -1, "the ligand": -1}}, "ceilings_on_the_rate": {"method": "A rough ceiling, as no path was searched: the equilibrium constant, times the rate at which the two products would rejoin if every collision of hard spheres 5 Å across did so, and at most kT/h. A barrier to rejoining, a change of spin or the need to line up makes the real rate lower, perhaps by powers of ten. It's the forward rate alone, in the high-pressure limit, so a small molecule at a reactor's pressure can be far slower, and a surface far faster. The rates aren't checked against measurements, and an error of 10 kJ/mol changes one 8-fold at 300 °C. The methods share their entropies, whose error can be tenfold too, and isn't in the spread.", "200 °C": {"log10_of_the_rate_per_s": {"ωB97M-V": -15.5, "PBE0-D3(BJ)": -14.2, "r²SCAN-D4": -12.8, "ωB97M(2)": -15.8, "CCSD(T)": -15.8}, "spread_across_methods_in_powers_of_ten": 3.0, "in_ωB97M-V": {"set_by": "the products' parting", "ΔH_kJ_per_mol": 314, "log10_of_the_prefactor_of_exp(−ΔH/RT)_per_s": 19.1}}, "300 °C": {"log10_of_the_rate_per_s": {"ωB97M-V": -9.4, "PBE0-D3(BJ)": -8.4, "r²SCAN-D4": -7.2, "ωB97M(2)": -9.7, "CCSD(T)": -9.7}, "spread_across_methods_in_powers_of_ten": 2.5, "in_ωB97M-V": {"set_by": "the products' parting", "ΔH_kJ_per_mol": 312, "log10_of_the_prefactor_of_exp(−ΔH/RT)_per_s": 19.1}}, "400 °C": {"log10_of_the_rate_per_s": {"ωB97M-V": -5.1, "PBE0-D3(BJ)": -4.2, "r²SCAN-D4": -3.3, "ωB97M(2)": -5.4, "CCSD(T)": -5.4}, "spread_across_methods_in_powers_of_ten": 2.1, "in_ωB97M-V": {"set_by": "the products' parting", "ΔH_kJ_per_mol": 311, "log10_of_the_prefactor_of_exp(−ΔH/RT)_per_s": 19.0}}}, "species": [{"species": "GeMe3(SiMe3)", "name": "trimethyl(trimethylsilyl)germane", "formula": "C6H18GeSi", "spin": "singlet", "starts_relaxed": {"by the learned potential": 24, "by DFT, until clearly higher": 2}, "in_PBE0-D3(BJ)": {"bonds_to_the_centre": [{"ligand": "Me", "count": 3, "distances_Å": {"Ge–C": 1.961}, "bond_order": 0.92, "relaxed_force_constant_N_per_m": 245, "ligand's_intrinsic_charge_e": -0.25}, {"ligand": "SiMe3", "count": 1, "distances_Å": {"Ge–Si": 2.382}, "bond_order": 0.9, "relaxed_force_constant_N_per_m": 157, "ligand's_intrinsic_charge_e": 0.04}], "angles_degrees": {"C–Ge–C": [108], "C–Ge–Si": [111]}, "centre's_charge_e": {"intrinsic": 0.7, "Bader": 1.02}, "dipole_moment_D": 0.41, "highest_filled_level_eV": -6.77, "orbital_gap_eV": 6.47, "zero_point_energy_kJ_per_mol": 580.3, "entropy_at_298_K_J_per_mol_K": 510, "strongest_harmonic_infrared_bands_[cm⁻¹,km/mol]": [[828, 232], [856, 130], [1267, 73], [3125, 58], [3141, 64]], "atoms_Å": "Ge 0.000 0.000 0.000; C 1.414 -1.304 -0.384; H 0.975 -2.280 -0.601; H 2.083 -1.411 0.471; H 2.004 -0.993 -1.246; C -1.040 -0.664 1.524; H -0.411 -0.756 2.410; H -1.458 -1.646 1.294; H -1.863 0.015 1.753; C -1.190 0.080 -1.557; H -2.012 0.775 -1.379; H -1.610 -0.906 -1.763; H -0.642 0.413 -2.440; C -0.447 3.327 0.966; Si 0.927 2.142 0.473; C 2.161 1.996 1.884; C 1.802 2.801 -1.055; H -0.045 4.319 1.187; H -1.181 3.434 0.164; H -0.972 2.972 1.855; H 1.682 1.615 2.789; H 2.976 1.316 1.626; H 2.599 2.970 2.121; H 2.237 3.785 -0.860; H 2.608 2.134 -1.366; H 1.108 2.901 -1.892"}}, {"species": "GeMe3", "name": "trimethylgermanium", "formula": "C3H9Ge", "spin": "doublet", "⟨S²⟩_in_ωB97M-V": 0.751, "starts_relaxed": {"by the learned potential": 16, "by DFT, until clearly higher": 1}, "in_PBE0-D3(BJ)": {"bonds_to_the_centre": [{"ligand": "Me", "count": 3, "distances_Å": {"Ge–C": 1.962}, "bond_order": 0.94, "relaxed_force_constant_N_per_m": 238, "ligand's_intrinsic_charge_e": -0.24}], "angles_degrees": {"C–Ge–C": [110]}, "centre's_charge_e": {"intrinsic": 0.71, "Bader": 1.12}, "centre's_intrinsic_spin_population": 0.85, "dipole_moment_D": 0.63, "highest_filled_level_eV": -5.24, "orbital_gap_eV": 3.33, "zero_point_energy_kJ_per_mol": 285.1, "entropy_at_298_K_J_per_mol_K": 354, "strongest_harmonic_infrared_bands_[cm⁻¹,km/mol]": [[592, 64], [840, 120], [3043, 33], [3132, 24], [3158, 20]], "atoms_Å": "Ge 0.000 0.000 0.000; C 1.305 0.403 -1.408; H 0.815 0.469 -2.379; H 1.784 1.363 -1.193; H 2.074 -0.368 -1.454; C -1.364 1.409 0.058; H -0.885 2.368 0.274; H -2.096 1.201 0.838; H -1.881 1.484 -0.898; C 0.912 -0.106 1.733; H 1.391 0.853 1.950; H 1.676 -0.882 1.718; H 0.201 -0.328 2.529"}}, {"species": "SiMe3", "name": "trimethylsilyl radical", "formula": "C3H9Si", "smiles": "C[Si](C)C", "spin": "doublet", "⟨S²⟩_in_ωB97M-V": 0.751}], "run_times": ["search over shapes, conformers and spins, with the learned potential OrbMol-v2, 3 runs (13 to 26 atoms): 19 to 201 s each on 4 vCPUs (AMD EPYC).", "PBE0-D3(BJ) relaxations and vibrations, in the DFT code (26 atoms): 291 s on 8 vCPUs (AMD EPYC).", "single points in four functionals, with PBE0's charges and bond orders, in the DFT code (26 atoms): 159 s on 8 vCPUs (AMD EPYC).", "PBE0-D3(BJ) relaxations and vibrations, in the DFT code, 2 runs (13 atoms): 36 to 67 s each on 4 vCPUs (AMD EPYC).", "single points in four functionals, with PBE0's charges and bond orders, in the DFT code, 2 runs (13 atoms): 38 to 63 s each on 4 vCPUs (AMD EPYC).", "CCSD(T) in a triple-zeta basis, and MP2 in a quadruple-zeta one, in the DFT code (26 atoms): 24 s on one H200.", "CCSD(T) in a triple-zeta basis, and MP2 in a quadruple-zeta one, in the DFT code, 2 runs (13 atoms): 49 to 96 s each on 16 vCPUs (AMD EPYC).", "PBE0-D3(BJ) single points of the two unrelaxed fragments, in the DFT code (13 atoms): 8 s on 8 vCPUs (AMD EPYC)."]}